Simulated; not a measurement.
{"formula": "Cu7Al3", "space_group": "C2/m", "property": "relaxed structure and formation energy", "method": {"name": "r²SCAN", "program": "dft", "known_error": "On alloys and other crystals with few anions or none in our tests, it missed measured formation enthalpies by 0.05 eV per atom and volumes by 1.5% on average. Its competing phases and elements may have used any of our builds. Put on one zero, their energies agreed within 0.13 meV per atom in nine of ten, but about one magnetic run in fifty ended in another state."}, "notes": ["The hull is built from a list of measured and predicted phases of these elements, in the same method. Most of those were relaxed by a learned potential and then loosely by DFT, which in a few left the potential's cell as it was.", "In our tests the cohesive energies of 22 transition metals missed by 0.4 eV per atom on average, and a compound carries its elements' errors in proportion.", "The states at the Fermi level are averaged over about 0.1 eV.", "A label such as Cu1 counts that element's sites, in the structure's order.", "The formation energy is relative to fcc Cu and fcc Al."], "caution": "Some of these results are doubtful; see the notes after them.", "values": {"formation_energy_eV_per_atom": -0.201, "energy_above_hull_meV_per_atom": 25, "cohesive_energy_eV_per_atom": 4.0, "band_gap_eV": 0.0, "states_at_fermi_level_per_eV_per_atom": 0.25, "unenhanced_sommerfeld_coefficient_mJ_per_K2_per_mol_of_atoms": 0.59, "density_g_per_cm3": 7.13, "volume_Å3_per_atom": 12.25, "magnetic_order": "none", "dimensions_of_bonding": 3, "is_polar": false, "nearest_neighbours_Å": {"Cu–Al": 2.51, "Cu–Cu": 2.54}, "neighbours": {"Cu1": "4 Al (2 at 2.51 and 2 at 2.56 Å) and 8 Cu (4 at 2.56 and 4 at 2.64 Å) [cuboctahedron]", "Cu2": "5 Al (3 at 2.52, 1 at 2.56 and 1 at 2.60 Å) and 7 Cu (3 at 2.58, 2 at 2.64 and 2 at 2.69 Å) [cuboctahedron]", "Cu3": "7 Cu at 2.54 to 2.64 Å and 5 Al (2 at 2.56, 2 at 2.58 and 1 at 2.59 Å) [cuboctahedron]", "Cu4": "8 Cu at 2.54 to 2.58 Å and 4 Al (2 at 2.61 and 2 at 2.62 Å) [cuboctahedron]", "Al1": "12 Cu (4 at 2.56, 4 at 2.58 and 4 at 2.62 Å) [cuboctahedron]", "Al2": "10 Cu at 2.51 to 2.61 Å and 2 Al at 2.78 Å [cuboctahedron]"}, "lowest_mixture_of_other_formulas": [{"formula": "Cu9Al4", "space_group": "P-43m", "share_of_atoms": 0.867, "formation_energy_eV_per_atom": -0.23, "structure_is_from": "the Materials Project"}, {"formula": "Cu3Al", "space_group": "Pmmn", "share_of_atoms": 0.133, "formation_energy_eV_per_atom": -0.199, "structure_is_from": "the Materials Project"}], "energy_above_that_mixture_meV_per_atom": 25}, "structure": {"cell": {"a": 13.208, "b": 3.75, "c": 5.125, "beta": 105.23}, "sites": [["Cu", "2a", 0, 0, 0], ["Cu", "4i", 0.2007, 0, 0.6086], ["Cu", "4i", 0.3987, 0, 0.1939], ["Cu", "4i", 0.4019, 0, 0.6952], ["Al", "2c", 0, 0, 0.5], ["Al", "4i", 0.1965, 0, 0.1135]], "relaxed_in": "r²SCAN", "before_relaxation": {"source": "a calculated one from the Alexandria database", "space_group": "C2/m", "cell": {"a": 13.357, "b": 3.762, "c": 5.208, "beta": 104.38}, "sites": [["Cu", "2a", 0, 0, 0], ["Cu", "4i", 0.2006, 0, 0.6087], ["Cu", "4i", 0.3982, 0, 0.1939], ["Cu", "4i", 0.402, 0, 0.6958], ["Al", "2c", 0, 0, 0.5], ["Al", "4i", 0.1966, 0, 0.114]]}}, "notes_on_the_results": {"notes": ["DFT reaches this structure both by itself and after a learned potential has taken the relaxation's first steps. No distortion of lower symmetry was looked for, except any that an order of spins or orbitals brings, so the crystal may be unstable against one.", "Another structure of this formula, one built by analogy with a form of Cu₇In₃, in space group P-1, lies 13 meV per atom below the crystal. That structure has a formation energy of −0.214 eV per atom and 12.4 Å³ per atom, and is listed with 40 atoms in its primitive cell. On its own mesh of k-points, that structure's gap is zero in r²SCAN.", "No lower state came from starting with parallel spins."]}, "run_times": {"relaxation_and_ground_state": ["The learned potential PET-MAD, first guess at the structure, which DFT may not use (10 atoms): 15 s on 4 vCPUs (AMD EPYC).", "r²SCAN single point, 10 runs (10 atoms): from 7 s (240 k-points, light settings) to 54 s (800 k-points) on 4 vCPUs, summing to 3.5 min.", "r²SCAN relaxation, 4 runs (10 atoms): from 19 s (144 k-points, 6 steps) to 37 s (320 k-points, 10 steps) on 4 vCPUs, summing to 1.7 min.", "r²SCAN relaxation (10 atoms, 800 k-points, 14 steps): 6 s on one H100 GPU.", "r²SCAN relaxation (10 atoms, 768 k-points, 4 steps): 10 s on 16 vCPUs (AMD EPYC).", "r²SCAN single point with band energies (10 atoms, 405 k-points, bands at 488 k-points): 34 s on 4 vCPUs (AMD EPYC).", "Together these used 27 vCPU-minutes and 6 s of an H100."]}}